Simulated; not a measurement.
{"formula": "LuCd", "space_group": "Pm-3m", "property": "optical response and colour of a metal", "method": {"name": "r²SCAN", "program": "dft", "known_error": "In our tests on 21 metals, its reflectance near 633 nm missed the measured one by 4 percentage points in the median, but by 19 to 28 in copper, TiN and AuAl₂, and in an earlier test by 38 in VN."}, "notes": ["The spectrum is that of independent particles, without local fields or spin–orbit coupling. The free electrons' damping isn't calculated, but taken as 0.1 eV. The transitions between bands are smeared by 0.1 eV, and their lifetimes, which would smooth peaks and dips, are left out.", "A reflectance is a flat surface's at normal incidence, and the colour is that of its mirror reflection in daylight. They and ε are means over polarisations. The film is free-standing and has that mean ε, and the sunlight is AM1.5G. The sphere is far smaller than the wavelength, and a value for a range is a mean over photon energy.", "The lowest plasmon is taken as the first energy at which ε₁ rises through zero with an ε₂ under 2, or under 5 if that zero is sharp. The strongest peak of energy loss can lie far higher. Over 8 eV ε₁ often grazes zero, so the plasmon can be many eV wide, and another zero could have counted. Its energy hasn't been tested against measurement."], "values": {"unscreened_plasma_energy_of_free_electrons_eV": 5.1, "lowest_plasmon_eV": 12.85, "interband_onset_eV": null, "reflectance_percent": {"450 nm": 49, "550 nm": 52, "633 nm": 54, "650 nm": 54}, "permittivity_at_633_nm": {"ε1": -2.1, "ε2": 17}, "interband_ε2": {"0.5 eV": 2.1, "0.75 eV": 1.7, "1 eV": 12, "1.25 eV": 23, "1.5 eV": 23, "2 eV": 17, "3 eV": 10, "5 eV": 4.5}, "plasmonic_quality_−ε1/ε2_at_633_nm": 0.12, "colour_CIELAB": {"L*": 77, "a*": 0, "b*": 3, "C*": 3}, "sunlight_absorbed_by_an_opaque_piece_percent": 44, "daylight_through_a_10_nm_film_percent": 29, "absorption_of_a_small_sphere_in_water_um2_per_um3": {"400 to 700 nm": 19, "700 to 1350 nm": 6.3}, "mean_interband_ε2_from_800_to_2500_nm": 13}, "structure": {"cell": {"a": 3.643}, "sites": [["Lu", "1a", 0, 0, 0], ["Cd", "1b", 0.5, 0.5, 0.5]], "relaxed_in": "r²SCAN", "starting_structure": "a calculated one from the Materials Project"}, "ground_state": {"method": "r²SCAN", "program": "dft", "energy_above_hull_meV_per_atom": 0, "magnetic_order": "none"}, "notes_on_the_results": {"notes": ["The mean ε₁ first rises through zero at 0.93 eV, but with an ε₂ of 11 that is too damped to count as a plasmon. The lowest zero that is sharp, or has little loss, is the plasmon at 12.85 eV.", "Up to 8 eV, the mean ε₂ of the transitions between bands has local peaks of 24 at 1.4 eV and 7.4 at 6.8 eV. It is already over 1 at 0.3 eV, the lowest energy that is looked at, so no onset is given. A clear window, in which it stays under 1 just above the plasmon, is looked for only where the plasmon lies under 5 eV.", "Between 0.5 and 5 eV, a small sphere of it in water absorbs with its most prominent peak at 0.88 eV, where its cross-section for each volume is 11 μm² per μm³ and ε is −4.3 + 8.6i. By 5 eV that cross-section has risen further, to 106. The sphere's plasmon needs ε₁ near −3.5 and a small ε₂."]}, "run_times": {"this_property": ["r²SCAN single point with independent-particle optics (2 atoms, 1,372 k-points, 20 empty bands): 45 s on 4 vCPUs (AMD EPYC)."]}}